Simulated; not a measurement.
{"formula": "Ag3PuCl6", "space_group": "R-3", "property": "magnetic ground state among collinear orders", "method": {"name": "r²SCAN+U (U = 1 eV on Pu)", "program": "dft", "known_error": "Our tests don't give its error for the magnetic order of a compound of Np or Pu, and it can choose the wrong order, or give one to a crystal that really has none."}, "notes": ["The moments are spins alone, and a site's is that within a sphere whose radius is about 0.4 of its atom's shortest bond.", "The values with spin–orbit coupling rest on a further run, with no atom moved and the spins started along c. All the others leave it out. A small change in an actinide's spin doesn't show that the coupling matters little.", "The moments on plutonium are the spins alone, without the orbital moment, which opposes the spin and is usually as large or larger. The real moments on plutonium, and their order, may be quite different, or they may vanish. With five 5f electrons plutonium's real moment is about 1 μB at most, and with six it is zero, so a larger spin here doesn't mean a larger real moment.", "With spin–orbit coupling a gap in r²SCAN+U is usually too narrow, so it needn't be nearer the real one than the gap without."], "caution": "Some of these results are doubtful; see the notes after them.", "values": {"magnetic_order": "ferromagnetic", "kind_of_order_is_decided_in_this_method": false, "net_moment_μB_per_formula_unit": 5.0, "magnetisation_T": 0.22, "site_moments_μB": {"Pu": 4.73}, "with_spin_orbit": {"sizes_of_spin_moments_μB": {"Pu": 4.57}, "net_spin_moment_μB_per_formula_unit": 4.85}, "without_it_on_the_same_k_points": {"sizes_of_spin_moments_μB": {"Pu": 4.73}, "net_spin_moment_μB_per_formula_unit": 5.0}, "list_of_orders": [{"order": "parallel spins", "energy_meV_per_magnetic_atom": 0}, {"order": "spins opposed in 2/3 of the Pu–Pu pairs at 6.86 Å and none at 7.54 Å", "energy_meV_per_magnetic_atom": 0.1}, {"order": "spins opposed in 2/3 of the Pu–Pu pairs at 6.86 Å and all at 7.54 Å", "energy_meV_per_magnetic_atom": 0.1}, {"order": "spins opposed in none of the Pu–Pu pairs at 6.86 Å and all at 7.54 Å", "energy_meV_per_magnetic_atom": 0.1}]}, "structure": {"cell": {"a": 6.861, "c": 19.324}, "sites": [["Ag", "3a", 0, 0, 0], ["Ag", "6c", 0, 0, 0.311], ["Pu", "3b", 0, 0, 0.5], ["Cl", "18f", 0.0139, 0.3212, 0.5875]], "relaxed_in": "r²SCAN+U (U = 1 eV on Pu)", "starting_structure": "a calculated one from the Alexandria database"}, "ground_state": {"method": "r²SCAN+U", "program": "dft", "energy_above_hull_meV_per_atom": 31}, "notes_on_the_results": {"notes": ["By their coarse meshes of k-points, the list's energies can be several meV off.", "The lowest orders that were compared lie within 1 meV per magnetic atom of each other, so in this method the crystal would order only below about 10 K, if at all, unless other pairs of spins couple more strongly.", "The magnetic order is undecided, since the lowest states are too close to rank with confidence. One of them has opposed spins and no net moment, and the values are for another.", "This is the lowest state found from eight collinear starts. The list's distances and energies, per Pu, are from rougher runs with fewer k-points, on the structure relaxed from parallel spins. With the full k-points, and relaxed only where that promised a gain, the best other state lies within 0.1 meV per Pu of it. The gap depends on the order: in r²SCAN+U and on the same k-points, another state, with opposed spins and no net moment, has a gap that is 0.06 eV wider.", "An order of the f orbitals strains the crystal by up to 0.4%, which is averaged out in the structure that is given.", "The electrons with a U may settle in several states, and this is the lowest that a search found in this cell. The orbitals with a U have less symmetry than the starting structure, and the atoms were free to follow. A run that starts from free atoms' orbitals, with high parallel spins, ends instead in another insulating state. That lies 2 meV per atom above the lowest state that a search of the orbitals finds, with both on a starting guess that a learned potential had relaxed and DFT hadn't."]}}